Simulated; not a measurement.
{"formula": "YCuHfS4", "space_group": "Imma", "property": "Seebeck coefficient against doping and temperature", "of": {"carriers": "holes"}, "method": {"name": "Boltzmann equation at a constant relaxation time, on HSE06's bands with spin–orbit coupling, as our own script fitted them to its levels and r²SCAN's", "program": "The DFT code and BoltzTraP2 26.3.1", "known_error": "In our tests on 16 doped crystals with gaps under 1 eV in r²SCAN, it missed 66 measured coefficients by 20 μV/K in the median, and nine in ten by under 70."}, "notes": ["BoltzTraP2 interpolated the bands from 125 k-points that symmetry leaves distinct, and misses further points near the edges by about 1 meV.", "Each mass is that of one parabolic band with as many holes and the same conductivity or Seebeck coefficient.", "The values without an axis are for grains of all orientations side by side.", "While one sign of carrier conducts, the coefficient depends on how the relaxation time changes with energy, and not on its length. The second set of values has scattering in proportion to the density of states, which in doped crystals missed measurements by more, nearly always falling short, and sometimes had the wrong sign.", "Doping only moves the Fermi level in the static crystal's bands, which is crude at 10²¹ per cm³. Phonon drag and polarons are left out, and whether the crystal can be so doped or so heated isn't calculated.", "The remaining notes are on the crystal's structure and ground state.", "r²SCAN puts Cu's and Ag's filled d levels too high, so such a compound's gap is typically 0.6 to 1.1 eV too narrow, and can close."], "caution": "Some of these results are doubtful; see the notes after them.", "structure": {"cell": {"a": 7.431, "b": 7.594, "c": 10.681}, "sites": [["Y", "4a", 0, 0, 0], ["Cu", "4e", 0, 0.25, 0.6212], ["Hf", "4c", 0.25, 0.25, 0.25], ["S", "8h", 0, 0.0138, 0.2552], ["S", "8i", 0.244, 0.25, 0.4873]], "relaxed_in": "r²SCAN", "starting_structure": "a calculated one from the Alexandria database"}, "values": {"net_doping_per_cm3": [1e+18, 1e+19, 1e+20, 1e+21], "seebeck_coefficient_microvolt_per_K": {"300 K": [434, 243, 98, 54], "600 K": [560, 365, 196, 98], "900 K": [621, 454, 270, 129]}, "seebeck_coefficient_with_scattering_by_density_of_states_microvolt_per_K": {"300 K": [369, 180, 37, 18], "600 K": [467, 271, 96, 28], "900 K": [440, 338, 154, 44]}, "seebeck_coefficient_by_axis_microvolt_per_K": {"a": {"300 K": [426, 234, 83, 45], "600 K": [534, 339, 166, 84], "900 K": [595, 420, 237, 114]}, "b": {"300 K": [460, 270, 136, 63], "600 K": [625, 430, 257, 112], "900 K": [657, 511, 320, 146]}, "c": {"300 K": [444, 254, 114, 56], "600 K": [581, 386, 215, 101], "900 K": [642, 472, 285, 133]}}, "conductivity_over_relaxation_time_1e18_per_ohm_m_s": {"300 K": [0.054, 0.52, 4.3, 29], "600 K": [0.043, 0.42, 3.8, 28], "900 K": [0.036, 0.35, 3.3, 27]}, "conductivity_over_relaxation_time_by_axis_1e18_per_ohm_m_s": {"a": {"300 K": [0.11, 1.0, 7.7, 33], "600 K": [0.075, 0.73, 6.1, 32], "900 K": [0.055, 0.53, 4.7, 30]}, "b": {"300 K": [0.016, 0.16, 1.7, 26], "600 K": [0.019, 0.19, 2.0, 24], "900 K": [0.022, 0.21, 2.1, 23]}, "c": {"300 K": [0.038, 0.38, 3.5, 29], "600 K": [0.034, 0.34, 3.3, 28], "900 K": [0.032, 0.31, 3.0, 27]}}, "undoped_seebeck_coefficient_microvolt_per_K": {"600 K": -228, "900 K": -170}, "undoped_seebeck_coefficient_with_scattering_by_density_of_states_microvolt_per_K": {"600 K": -636, "900 K": -473}, "undoped_seebeck_coefficient_by_axis_microvolt_per_K": {"a": {"600 K": -20, "900 K": -95}, "b": {"600 K": -569, "900 K": -332}, "c": {"600 K": -238, "900 K": -115}}, "undoped_conductivity_over_relaxation_time_1e18_per_ohm_m_s": {"600 K": 0.00022, "900 K": 0.01}, "undoped_conductivity_over_relaxation_time_by_axis_1e18_per_ohm_m_s": {"a": {"600 K": 0.0003, "900 K": 0.013}, "b": {"600 K": 0.00018, "900 K": 0.009}, "c": {"600 K": 0.00018, "900 K": 0.0085}}, "undoped_carriers_of_each_sign_per_cm3": {"600 K": 1900000000000000.0, "900 K": 1e+17}, "fermi_level_below_the_valence_band_top_eV": {"300 K": [-0.07, 0.0, 0.1, 0.3], "600 K": [-0.2, -0.08, 0.06, 0.28], "900 K": [-0.37, -0.19, 0.0, 0.26]}, "conductivity_mass_in_electron_masses": {"300 K": [0.52, 0.54, 0.66, 0.96], "600 K": [0.66, 0.67, 0.74, 0.99], "900 K": [0.8, 0.81, 0.85, 1.1]}, "seebeck_mass_in_electron_masses": {"300 K": [0.63, 0.64, 0.76, 1.8], "600 K": [0.84, 0.85, 1.0, 1.7], "900 K": [1.1, 1.1, 1.2, 1.7]}, "highest_power_factor_over_relaxation_time_1e10_W_per_m_K2_s": {"300 K": 8.5, "600 K": 27, "900 K": 45}, "doping_at_that_power_factor_per_cm3": {"300 K": 1e+21, "600 K": 1e+21, "900 K": 1e+21}, "seebeck_coefficient_at_that_power_factor_microvolt_per_K": {"300 K": 54, "600 K": 98, "900 K": 129}, "with_a_coefficient_of_at_least_100_microvolt_per_K": {"highest_power_factor_over_relaxation_time_1e10_W_per_m_K2_s": {"300 K": 4.1, "600 K": 27}, "doping_at_that_power_factor_per_cm3": {"300 K": 9e+19, "600 K": 9e+20}, "seebeck_coefficient_at_that_power_factor_microvolt_per_K": {"300 K": 101, "600 K": 101}}, "gap_of_these_bands_eV": 0.99}, "ground_state": {"method": "r²SCAN", "program": "dft", "energy_above_hull_meV_per_atom": 10, "magnetic_order": "none"}, "notes_on_the_results": {"notes": ["The bands are r²SCAN's, corrected by a fit to HSE06's own levels at 36 k-points. Near the edges the fit misses a point that is left out of it by about 4 meV, on average.", "The bands have a gap of 0.99 eV, against a gap of 0.27 eV in r²SCAN with spin–orbit coupling.", "Within 0.3 eV of their top, the valence bands have maxima at Γ (one valley), at Γ (one valley, 0.15 eV lower) and at Γ (one valley, 0.22 eV lower).", "The undoped crystal's own electrons and holes change the coefficient by 10 μV/K or more up to 10¹⁸ per cm³ at 900 K, and the second set's often at heavier doping and lower temperature too. Those values hang on the gap, and on giving electrons and holes the same relaxation time.", "The undoped values hang on the gap, and the coefficient above all on the assumption that electrons and holes have the same relaxation time. At 600 K they hold only for a perfect crystal, since a real one's defects can outnumber so few carriers. At 300 K the gap is too wide for the sums to give them.", "The highest power factor is sought among the dopings of 10¹⁷ to 10²¹ per cm³ that give the coefficient the carriers' own sign, and leave the Fermi level within 0.5 eV of the gap. At 300, 600 and 900 K it is still rising at one of those limits. At 300 and 600 K its coefficient is under 100 μV/K in size, so the carriers' own conduction of heat would leave a poor thermoelectric."]}, "run_times": {"this_property": ["r²SCAN+SOC single point with band energies, 5 runs (14 atoms, 72 k-points): from 13 s (bands at 27 k-points) to 86 s (bands at 78 k-points) on 16 vCPUs, summing to 2.6 min.", "Gaussian-process model of a hybrid's correction to the bands, 3 runs: 1 to 2 s each on 4 vCPUs (Intel Xeon), summing to 5 s.", "HSE06+SOC single point with band energies, 3 runs (14 atoms, 16 k-points, light settings): from 73 s (bands at 12 k-points) to 2.6 min (bands at 9 k-points) on 32 vCPUs (Intel Xeon), summing to 6.0 min.", "BoltzTraP2, band interpolation and Boltzmann transport (14 atoms, 9 bands, 125 irreducible k-points): 4 s on 4 vCPUs (Intel Xeon).", "BoltzTraP2, band interpolation and search for valleys (14 atoms, 9 bands, 125 irreducible k-points): 2 s on 4 vCPUs (Intel Xeon).", "Together these used 3.9 vCPU-hours."]}}